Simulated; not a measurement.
{"formula": "RbCu3S2", "space_group": "C2/m", "property": "band gap under pressure", "method": {"name": "r²SCAN, from cells of slightly less and more volume with the shape and atoms relaxed, at 0 K", "program": "dft", "known_error": "In our tests of r²SCAN on nine mostly stiff crystals without moments, the gap's dE/d ln V was on average 1.0 eV from the measured one and its dE/dP 7 meV per GPa, though a soft crystal's error per GPa can be many times that."}, "notes": ["The remaining notes are on the crystal's structure and ground state.", "A real form can lie above another if it is made at high pressure or temperature. DFT can also misrank two forms, as r²SCAN puts rutile above anatase, and hcp Co above bcc.", "r²SCAN puts Cu's and Ag's filled d levels too high, so such a compound's gap is typically 0.6 to 1.1 eV too narrow, and can close."], "values": {"gap_slope_with_pressure_meV_per_GPa": 40.3, "gap_slope_with_log_volume_eV": -1.94, "least_direct_gap_slope_with_log_volume_eV": -1.46, "hydrostatic_bulk_modulus_GPa": 48.1}, "structure": {"cell": {"a": 14.586, "b": 3.889, "c": 8.481, "beta": 111.84}, "sites": [["Rb", "4i", 0.1352, 0, 0.0428], ["Cu", "4i", 0.0645, 0, 0.4123], ["Cu", "4i", 0.3098, 0, 0.576], ["Cu", "4i", 0.4077, 0, 0.367], ["S", "4i", 0.1903, 0, 0.6791], ["S", "4i", 0.4749, 0, 0.75]], "relaxed_in": "r²SCAN", "starting_structure": "a calculated one from the Materials Project"}, "ground_state": {"method": "r²SCAN", "program": "dft", "energy_above_hull_meV_per_atom": 39, "band_gap_eV": 0.79, "magnetic_order": "none"}, "notes_on_the_results": {"notes": ["With 2% less and more volume (steps of 0.02 in ln V), and the shape and atoms relaxed, the pressure changes by +1.01 and −0.91 GPa, which is a bulk modulus of 48.1 GPa. Each 1% of volume changes a by 0.24%, b by 0.30% and c by 0.47%, and the angles too.", "The r²SCAN gap changes by +37 meV when squeezed and by −41 meV when stretched, so dE/d ln V is −1.94 eV and dE/dP is 40.3 meV per GPa.", "The least direct gap changes by +28 meV when squeezed and by −30 meV when stretched, so its dE/d ln V is −1.46 eV and its dE/dP is 30.3 meV per GPa.", "The remaining notes are on the crystal's structure and ground state.", "The crystal lies 39 meV per atom above another structure of this formula, one built by analogy with a form of CsCu₃S₂, in space group P-3m1."]}, "run_times": {"this_property": ["r²SCAN relaxation in a fixed cell, 7 runs (12 atoms, 200 k-points): from 14 s (2 steps) to 24 s (5 steps) on 16 vCPUs (AMD EPYC), summing to 2.1 min.", "r²SCAN single point with band energies, 3 runs (12 atoms, 108 k-points, bands at 35 k-points): 20 to 22 s each on 4 vCPUs (AMD EPYC), summing to 64 s.", "Together these used 38 vCPU-minutes."]}}